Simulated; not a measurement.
{"series": "Wet etching by water, with 1 further water molecule: M(OH)₂(H₂O)–AsH₂", "what_changes": "the element M", "about": "These values are gathered from the members' own records, and the series may have further members that aren't given here. A pair of members is compared in the methods that have both. The methods disagree on it if two put it in opposite orders, each by more than any stated margin, and it's otherwise too close to tell if one is within that margin. Signs are counted likewise. A percentage is null where the mean size is within the margin. Agreement between methods doesn't show that they're right.", "quantities": [{"quantity": "the free-energy barrier at 25 °C, in kJ/mol, as the largest rise from the separate reactants, their complex or an intermediate", "methods_and_checks": ["Each cluster is a free molecule, whose name gives the bond that breaks after a dash, or as atoms 1 and 2 of its SMILES, and one step's rate isn't a film's etch rate. The functionals' values are def2-TZVPD single points by PySCF 2.15.1, in SMD water unless another continuum is named, on B3LYP-D4's structures, which a learned potential proposed, and with B3LYP-D4's vibrations. Any CCSD(T) is Psi4 1.11's DLPNO, with MP2's correction to the basis limit and ωB97M-V's solvation. The separate reactants are the cluster alone, and the etchant with its waters, each at 1 mol/L but for water, which is pure. Every method's barrier is along the path whose top is the lowest found by ωB97M-V, though it may start from a minimum beside that path, and every method's highest free energy is on that same path, which needn't be the lowest by the other methods. These calculations missed their check against measurements. ωB97M-V's barriers are 13 kJ/mol (17%) off on average for molecules in water, and order 49 of 53 clearly different pairs rightly, but its differences are about as far off as the measured ones are large. Against films' etch rates it's 27 kJ/mol (30%) off for Si, Ge and their compounds, and 44 (54%) too low for metals' oxides. It orders only 24 of 35 clear pairs of films rightly, and wrongly makes nitride faster than silica in dilute HF, and Ge slower than Si in H₂O₂.", "A metal starts with at most four neighbours here, fewer than it has in many solids, and so may react far more easily than its film. Its levels include its uptake of water, which is taken to be fast, so they aren't like for like with a nonmetal's. It can take up only the case's own few waters, which it shares with any second metal, so it may still have too few."], "members": [{"member": "Ga(OH)₂(H₂O)–AsH₂", "note": "Hydrolysis.", "ωB97M-V": 83.4, "PBE0-D3(BJ)": 66.7, "r²SCAN-D4": 64.0, "LC-ωPBE-D3(BJ)": 68.0, "ωB97M-V in C-PCM": 91.2}, {"member": "In(OH)₂(H₂O)–AsH₂", "note": "Hydrolysis. Its record lists a doubt.", "ωB97M-V": 104.8, "PBE0-D3(BJ)": 95.0, "r²SCAN-D4": 93.9, "LC-ωPBE-D3(BJ)": 87.2, "CCSD(T)": 113.8, "ωB97M-V in C-PCM": 120.6}], "agreement": {"margin": 4.0, "all methods": {"on_each_member's_sign": {"agree": 2, "disagree": 0}, "on_each_pair's_order": {"agree": 1, "disagree": 0}}, "PBE0-D3(BJ) against ωB97M-V": {"on_each_member's_sign": {"agree": 2, "disagree": 0}, "on_each_pair's_order": {"agree": 1, "disagree": 0}, "mean_difference": -13.2, "mean_absolute_difference_as_percent_of_the_mean_size": 14.1, "mean_absolute_difference_in_changes_between_members_as_percent_of_their_mean_size": 32.2}, "r²SCAN-D4 against ωB97M-V": {"on_each_member's_sign": {"agree": 2, "disagree": 0}, "on_each_pair's_order": {"agree": 1, "disagree": 0}, "mean_difference": -15.1, "mean_absolute_difference_as_percent_of_the_mean_size": 16.1, "mean_absolute_difference_in_changes_between_members_as_percent_of_their_mean_size": 39.7}, "LC-ωPBE-D3(BJ) against ωB97M-V": {"on_each_member's_sign": {"agree": 2, "disagree": 0}, "on_each_pair's_order": {"agree": 1, "disagree": 0}, "mean_difference": -16.5, "mean_absolute_difference_as_percent_of_the_mean_size": 17.5, "mean_absolute_difference_in_changes_between_members_as_percent_of_their_mean_size": 10.3}, "ωB97M-V in C-PCM against ωB97M-V": {"on_each_member's_sign": {"agree": 2, "disagree": 0}, "on_each_pair's_order": {"agree": 1, "disagree": 0}, "mean_difference": 11.8, "mean_absolute_difference_as_percent_of_the_mean_size": 12.5, "mean_absolute_difference_in_changes_between_members_as_percent_of_their_mean_size": 37.4}}}, {"quantity": "the path's highest free energy above the separate reactants at 25 °C, in kJ/mol", "methods_and_checks": ["Each cluster is a free molecule, whose name gives the bond that breaks after a dash, or as atoms 1 and 2 of its SMILES, and one step's rate isn't a film's etch rate. The functionals' values are def2-TZVPD single points by PySCF 2.15.1, in SMD water unless another continuum is named, on B3LYP-D4's structures, which a learned potential proposed, and with B3LYP-D4's vibrations. Any CCSD(T) is Psi4 1.11's DLPNO, with MP2's correction to the basis limit and ωB97M-V's solvation. The separate reactants are the cluster alone, and the etchant with its waters, each at 1 mol/L but for water, which is pure. Every method's barrier is along the path whose top is the lowest found by ωB97M-V, though it may start from a minimum beside that path, and every method's highest free energy is on that same path, which needn't be the lowest by the other methods. These calculations missed their check against measurements. ωB97M-V's barriers are 13 kJ/mol (17%) off on average for molecules in water, and order 49 of 53 clearly different pairs rightly, but its differences are about as far off as the measured ones are large. Against films' etch rates it's 27 kJ/mol (30%) off for Si, Ge and their compounds, and 44 (54%) too low for metals' oxides. It orders only 24 of 35 clear pairs of films rightly, and wrongly makes nitride faster than silica in dilute HF, and Ge slower than Si in H₂O₂.", "A metal starts with at most four neighbours here, fewer than it has in many solids, and so may react far more easily than its film. Its levels include its uptake of water, which is taken to be fast, so they aren't like for like with a nonmetal's. It can take up only the case's own few waters, which it shares with any second metal, so it may still have too few."], "members": [{"member": "Ga(OH)₂(H₂O)–AsH₂", "ωB97M-V": 83.4, "PBE0-D3(BJ)": 65.1, "r²SCAN-D4": 60.1, "LC-ωPBE-D3(BJ)": 68.0, "ωB97M-V in C-PCM": 87.1}, {"member": "In(OH)₂(H₂O)–AsH₂", "ωB97M-V": 104.8, "PBE0-D3(BJ)": 87.6, "r²SCAN-D4": 83.6, "LC-ωPBE-D3(BJ)": 87.2, "CCSD(T)": 113.8, "ωB97M-V in C-PCM": 110.1}], "agreement": {"margin": 4.0, "all methods": {"on_each_member's_sign": {"agree": 2, "disagree": 0}, "on_each_pair's_order": {"agree": 1, "disagree": 0}}, "PBE0-D3(BJ) against ωB97M-V": {"on_each_member's_sign": {"agree": 2, "disagree": 0}, "on_each_pair's_order": {"agree": 1, "disagree": 0}, "mean_difference": -17.8, "mean_absolute_difference_as_percent_of_the_mean_size": 18.9, "mean_absolute_difference_in_changes_between_members_as_percent_of_their_mean_size": 5.1}, "r²SCAN-D4 against ωB97M-V": {"on_each_member's_sign": {"agree": 2, "disagree": 0}, "on_each_pair's_order": {"agree": 1, "disagree": 0}, "mean_difference": -22.3, "mean_absolute_difference_as_percent_of_the_mean_size": 23.6, "mean_absolute_difference_in_changes_between_members_as_percent_of_their_mean_size": 9.8}, "LC-ωPBE-D3(BJ) against ωB97M-V": {"on_each_member's_sign": {"agree": 2, "disagree": 0}, "on_each_pair's_order": {"agree": 1, "disagree": 0}, "mean_difference": -16.5, "mean_absolute_difference_as_percent_of_the_mean_size": 17.5, "mean_absolute_difference_in_changes_between_members_as_percent_of_their_mean_size": 10.3}, "ωB97M-V in C-PCM against ωB97M-V": {"on_each_member's_sign": {"agree": 2, "disagree": 0}, "on_each_pair's_order": {"agree": 1, "disagree": 0}, "mean_difference": 4.5, "mean_absolute_difference_as_percent_of_the_mean_size": 4.8, "mean_absolute_difference_in_changes_between_members_as_percent_of_their_mean_size": 7.5}}}, {"quantity": "the free energy of the whole reaction with the neutral reagent, between separate molecules with no explicit water at 25 °C, in kJ/mol", "methods_and_checks": ["Each cluster is a free molecule, whose name gives the bond that breaks after a dash, or as atoms 1 and 2 of its SMILES, and one step's rate isn't a film's etch rate. The functionals' values are def2-TZVPD single points by PySCF 2.15.1, in SMD water unless another continuum is named, on B3LYP-D4's structures, which a learned potential proposed, and with B3LYP-D4's vibrations. Any CCSD(T) is Psi4 1.11's DLPNO, with MP2's correction to the basis limit and ωB97M-V's solvation. The separate reactants are the cluster alone, and the etchant with its waters, each at 1 mol/L but for water, which is pure.", "Against eight measured equilibria, ωB97M-V's net reactions are 28 kJ/mol (109%) too favourable for the four in which HF replaces a borate's OH, and 6 (47%) off on average for the rest."], "members": [{"member": "Ga(OH)₂(H₂O)–AsH₂", "ωB97M-V": -3.9, "PBE0-D3(BJ)": 5.7, "r²SCAN-D4": -3.4, "LC-ωPBE-D3(BJ)": -3.9, "CCSD(T)": -2.5, "ωB97M-V in C-PCM": -4.3}, {"member": "In(OH)₂(H₂O)–AsH₂", "ωB97M-V": 39.3, "PBE0-D3(BJ)": 50.1, "r²SCAN-D4": 41.3, "LC-ωPBE-D3(BJ)": 35.0, "CCSD(T)": 39.5, "ωB97M-V in C-PCM": 41.1}], "agreement": {"margin": 4.0, "all methods": {"on_each_member's_sign": {"agree": 1, "disagree": 1}, "on_each_pair's_order": {"agree": 1, "disagree": 0}}, "PBE0-D3(BJ) against ωB97M-V": {"on_each_member's_sign": {"agree": 1, "disagree": 0, "too_close_to_tell": 1}, "on_each_pair's_order": {"agree": 1, "disagree": 0}, "mean_difference": 10.2, "mean_absolute_difference_as_percent_of_the_mean_size": 47.2, "mean_absolute_difference_in_changes_between_members_as_percent_of_their_mean_size": 2.8}, "r²SCAN-D4 against ωB97M-V": {"on_each_member's_sign": {"agree": 1, "disagree": 0, "too_close_to_tell": 1}, "on_each_pair's_order": {"agree": 1, "disagree": 0}, "mean_difference": 1.25, "mean_absolute_difference_as_percent_of_the_mean_size": 5.8, "mean_absolute_difference_in_changes_between_members_as_percent_of_their_mean_size": 3.5}, "LC-ωPBE-D3(BJ) against ωB97M-V": {"on_each_member's_sign": {"agree": 1, "disagree": 0, "too_close_to_tell": 1}, "on_each_pair's_order": {"agree": 1, "disagree": 0}, "mean_difference": -2.15, "mean_absolute_difference_as_percent_of_the_mean_size": 10.0, "mean_absolute_difference_in_changes_between_members_as_percent_of_their_mean_size": 10.0}, "CCSD(T) against ωB97M-V": {"on_each_member's_sign": {"agree": 1, "disagree": 0, "too_close_to_tell": 1}, "on_each_pair's_order": {"agree": 1, "disagree": 0}, "mean_difference": 0.8, "mean_absolute_difference_as_percent_of_the_mean_size": 3.7, "mean_absolute_difference_in_changes_between_members_as_percent_of_their_mean_size": 2.8}, "ωB97M-V in C-PCM against ωB97M-V": {"on_each_member's_sign": {"agree": 1, "disagree": 0, "too_close_to_tell": 1}, "on_each_pair's_order": {"agree": 1, "disagree": 0}, "mean_difference": 0.7, "mean_absolute_difference_as_percent_of_the_mean_size": 5.1, "mean_absolute_difference_in_changes_between_members_as_percent_of_their_mean_size": 5.1}}}]}